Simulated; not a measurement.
{"material": "amorphous Ge₁₁Se₈₁Te₈", "nominal_atomic_percent": {"Ge": 11.0, "Se": 81.0, "Te": 8.0}, "how_its_cells_were_made": "A learned potential (a NEP) cooled 6 melts of about 100 atoms (starting temperature 1200 K) at 0.7 K/ps, under 0.3 GPa, and another, PET-MAD, annealed them. VASP, in r²SCAN+rVV10 without spin, then relaxed each glass's atoms and volume at 0 K. The melts were cooled under a load, which was chosen to bring six trial glasses near their measured densities. So fast a quench leaves more disorder than a real glass has, and the composition may really crystallise or unmix.", "cell": "Number 5 of 6. One cell's values scatter about the glass's.", "atoms_in_the_cell": {"Ge": 11, "Se": 81, "Te": 8}, "structure": {"method": "A learned potential's quench, last relaxed in r²SCAN+rVV10 by our DFT code.", "cubic_cell_side_angstrom": 14.594, "positions_angstrom": {"Ge": [[9.13, 2.07, 8.05], [14.23, 10.88, 8.0], [13.83, 0.78, 12.97], [3.05, 4.59, 0.25], [2.89, 10.58, 7.43], [13.42, 0.25, 4.44], [0.64, 11.82, 4.53], [9.39, 13.62, 9.77], [7.77, 8.63, 3.82], [5.73, 3.08, 0.67], [14.47, 2.78, 5.87]], "Se": [[0.14, 4.76, 2.49], [12.26, 10.47, 9.2], [10.17, 9.32, 12.24], [9.29, 10.59, 6.63], [13.01, 7.18, 4.62], [8.81, 10.1, 8.94], [7.96, 0.92, 9.76], [3.84, 12.77, 1.49], [1.08, 9.05, 7.58], [2.88, 11.82, 9.48], [0.16, 7.58, 12.37], [2.08, 4.56, 12.67], [14.39, 6.37, 10.39], [6.59, 10.19, 0.51], [13.45, 10.97, 12.76], [2.36, 5.49, 5.4], [6.64, 2.63, 2.82], [12.98, 2.56, 4.01], [2.59, 9.5, 2.62], [1.14, 13.97, 13.24], [3.84, 1.48, 11.67], [2.78, 12.02, 5.53], [10.15, 11.24, 13.63], [2.16, 3.21, 5.19], [11.71, 2.72, 0.71], [6.63, 2.31, 13.21], [4.36, 14.26, 3.18], [8.88, 2.02, 2.53], [14.27, 0.53, 6.66], [14.29, 2.05, 11.0], [4.56, 2.82, 8.05], [13.33, 11.73, 5.95], [0.45, 9.77, 11.55], [9.05, 9.98, 2.33], [7.71, 11.9, 9.9], [7.48, 2.96, 6.55], [2.1, 6.02, 1.9], [9.06, 4.97, 14.08], [7.32, 6.39, 3.06], [13.84, 4.5, 7.37], [5.59, 9.55, 4.03], [0.59, 13.84, 3.2], [11.31, 14.01, 3.63], [4.73, 9.72, 12.02], [4.54, 13.86, 12.2], [5.2, 13.94, 14.43], [2.83, 5.93, 7.75], [0.31, 9.92, 3.13], [11.92, 12.02, 2.53], [6.95, 14.14, 5.91], [0.7, 12.66, 9.21], [4.79, 8.1, 5.71], [5.29, 5.42, 0.21], [8.58, 0.0, 1.25], [11.1, 4.14, 13.44], [12.1, 6.65, 10.01], [8.16, 5.19, 6.38], [6.33, 8.59, 13.39], [2.51, 3.83, 8.77], [8.32, 6.58, 9.69], [11.01, 10.25, 3.74], [9.0, 8.35, 5.84], [9.07, 5.33, 4.2], [6.11, 6.05, 9.08], [4.96, 9.45, 7.62], [3.26, 10.77, 13.53], [10.63, 3.65, 8.94], [11.74, 14.17, 13.05], [11.6, 13.8, 10.68], [11.23, 7.92, 13.78], [13.94, 2.31, 0.21], [10.71, 13.25, 7.78], [12.95, 6.25, 2.46], [3.75, 0.88, 6.89], [3.46, 2.38, 1.01], [10.21, 0.61, 6.54], [9.24, 4.62, 10.59], [5.22, 13.75, 7.5], [9.57, 7.08, 0.58], [3.19, 6.53, 11.93], [6.34, 13.09, 3.95]], "Te": [[1.86, 1.02, 10.12], [8.86, 0.93, 13.51], [7.76, 12.12, 13.85], [11.85, 8.2, 8.01], [2.44, 8.68, 0.24], [0.1, 12.13, 0.06], [11.85, 5.46, 6.1], [5.58, 5.67, 11.63]]}}, "density": {"method": "The volume that VASP's r²SCAN+rVV10 gave after the learned potential's quench.", "known_error": "It was about 4% under the measured density in 32 chalcogenide glasses and films.", "g_per_cm3": 4.39}, "thermal_conductivity": {"method": "Calculated by the harmonic theory of Allen and Feldman, in r²SCAN+rVV10 without spin, by our plane-wave PAW DFT code. That relaxed the cell's atoms again at its volume, to 0.003 eV/Å, and found its force constants by perturbation theory, at 300 eV and Γ. They were interpolated to 4×4×4 wavevectors, with the long-ranged forces of the Born charges. A mode's diffusivity sums its couplings to the others by the heat flux, and we gave that sum's delta function a Gaussian's standard deviation of 0.34 meV, which is four spacings of the lower half of the modes. The modes have Bose–Einstein statistics, and the structure is frozen at every temperature. Anharmonicity, the long free paths of sound waves, any electrons' heat and a film's interfaces are left out.", "known_error": "It usually reads low, and it failed its check on changes. For about 35 chalcogenide glasses and films at room temperature, it gave a median of about 0.75 of the measured value, and 0.6 to 1.15 for eight in ten. Most bulk selenides read about 0.7, as did Ge₂Sb₂Te₅, the best-measured film, while one laboratory's films and two Te-rich glasses mostly read high. It followed the changes among bulk Ge–Ga–Se glasses, but among like tellurides it did worse than assuming none. Other temperatures are unchecked, and many such glasses soften or crystallise below 600 K.", "at_300_k_w_per_m_k": 0.129, "along_x_y_and_z_at_300_k_w_per_m_k": [0.131, 0.15, 0.108], "by_temperature_w_per_m_k": {"100 K": 0.121, "150 K": 0.126, "200 K": 0.128, "250 K": 0.129, "300 K": 0.129, "400 K": 0.13, "500 K": 0.13, "600 K": 0.13}}, "dielectric_response": {"method": "Perturbation theory in r²SCAN+rVV10 by our DFT code, on one shifted k-point, with the ions' part from the harmonic modes at Γ. One soft mode can dominate that part in a cell.", "known_error": "These weren't checked against measurements, and defect levels in a quenched cell's gap can inflate them. In 99 chalcogenide cells the electronic constant was a median 6% above that of a method in VASP, and the static one 9%.", "electronic_dielectric_constant": 7.67, "static_dielectric_constant": 10.1, "mean_born_charges_e": {"Ge": 2.38, "Se": -0.41, "Te": 0.84}}, "run_times": ["r²SCAN+rVV10 relaxation, perturbation theory with a field and Allen–Feldman sums in our DFT code (100 atoms): 1,129 s on 16 vCPUs (AMD EPYC)."]}